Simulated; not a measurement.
{"formula": "CuP3O9", "space_group": "Cc", "property": "surface energy and band edges", "of": {"face": "(0 0 1)", "terminations": ["CuO, with O at 0.59 Å beneath it as cut", "O, with O at 0.49 Å and PO at 0.65 Å beneath it as cut"]}, "method": {"name": "r²SCAN on a slab", "program": "dft"}, "notes": ["The cut breaks 7.3 Cu–O (1.96 to 1.97 Å) and 2.4 P–O (1.58 Å) bonds per nm², for the two new faces together.", "The slab's two sides differ, so its energy and stress are their means, and any pair of numbers is in the order of the terminations.", "The slab is bare and stoichiometric. A learned potential (PET-OMat) chose its cut.", "The remaining notes are on the crystal's structure and ground state.", "r²SCAN can choose the wrong magnetic order, or give one to a crystal that really has none."], "caution": "Some of these results are doubtful; see the notes after them.", "values": {"mean_surface_energy_J_per_m2": null, "ionisation_energy_eV": null, "electron_affinity_eV": null}, "structure": {"cell": {"a": 12.91, "b": 6.388, "c": 9.269, "beta": 126.81}, "sites": [["Cu", "4a", 0, 0.2398, 0], ["P", "4a", 0.1345, 0.1022, 0.8203], ["P", "4a", 0.2435, 0.4534, 0.7368], ["P", "4a", 0.3646, 0.086, 0.6791], ["O", "4a", 0.0211, 0.1115, 0.8257], ["O", "4a", 0.1211, 0.038, 0.1813], ["O", "4a", 0.1546, 0.4017, 0.0852], ["O", "4a", 0.1629, 0.3303, 0.7866], ["O", "4a", 0.2659, 0.0539, 0.01], ["O", "4a", 0.2802, 0.2855, 0.6477], ["O", "4a", 0.3584, 0.4602, 0.4103], ["O", "4a", 0.3975, 0.0235, 0.3444], ["O", "4a", 0.4754, 0.1461, 0.6769]], "relaxed_in": "r²SCAN", "starting_structure": "a calculated one from the Alexandria database", "slab": {"atoms": 78, "thickness_A": 22.3, "surface_cell": {"a": 6.39, "b": 7.2, "gamma": 116.3}}}, "ground_state": {"method": "r²SCAN", "program": "dft", "energy_above_hull_meV_per_atom": 20, "magnetic_order": "ferromagnetic", "kind_of_order_is_decided_in_this_method": false}, "notes_on_the_results": {"notes": ["As cut, the slab has an electric field inside, from a polar cut or from charge that passes between its sides, and it wasn't relaxed. Another termination of this face needn't have one. Such a field tilts a slab's levels, and makes its energy depend on its thickness. So its figures are unreliable, and none is given as a value.", "The remaining notes are on the crystal's structure and ground state.", "The magnetic order is undecided, since the lowest states are too close to rank with confidence.", "The gap depends on the order: in r²SCAN and on the same k-points, another state, with opposed spins and no net moment, has a gap that is 0.15 eV wider.", "Without a U, the gap in r²SCAN of a compound with moments on an open d shell can be several times too narrow."], "on_the_method": {"known_error": "None applies, since it gives no value."}}, "run_times": {"this_property": ["The learned potential PET-OMat, first guess at the structure, which DFT may not use (26 atoms): 10 s on 4 vCPUs (Intel Xeon).", "The learned potential PET-OMat, screening and relaxations of candidate slabs, 5 runs: from 2.0 min (at most 96 atoms, 1 face) to 8.7 min (at most 200 atoms, 6 faces) on 16 vCPUs (AMD EPYC), summing to 22 min.", "r²SCAN single point, 35 runs (spin-polarised): from 13 s (26 atoms, 45 k-points) to 22 min (130 atoms, 40 k-points, cell with vacuum) on 16 vCPUs, summing to 2.9 h.", "r²SCAN relaxation in a fixed cell, 15 runs (spin-polarised, cell with vacuum): from 66 s (52 atoms, 6 k-points, 8 steps) to 27 min (130 atoms, 20 k-points, 9 steps) on 16 vCPUs, summing to 90 min.", "HSE06 single point with band energies (26 atoms, 30 k-points, bands at 5 k-points, spin-polarised): 81 s on 16 vCPUs (AMD EPYC).", "r²SCAN single point with band energies, 3 runs (spin-polarised): from 9 s (26 atoms, 30 k-points, bands at 1 k-point) to 42 min (130 atoms, 40 k-points, bands at 17 k-points, cell with vacuum) on 16 vCPUs, summing to 61 min.", "HSE06 single point, 5 runs (spin-polarised, cell with vacuum): from 5.1 min (52 atoms, 9 k-points) to 11 min (78 atoms, 6 k-points) on 16 vCPUs, summing to 35 min.", "Together these used 103 vCPU-hours.", "These runs were for 6 cuts of its faces together."]}}